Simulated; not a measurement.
{"formula": "Sc2IrPt3Si4", "space_group": "P-4m2", "property": "Mössbauer parameters", "of": {"nucleus": "193Ir"}, "method": {"name": "r²SCAN", "program": "dft", "known_error": "These runs use's own PAW data, which differ from the ground state's."}, "notes": ["Spin–orbit coupling is left out, which can move the gradients at and beside Ir and Pt. In our tests it moved some heavy elements' by next to nothing, and Bi's in Bi₂Se₃ by over half."], "structure": {"cell": {"a": 3.949, "c": 10.285}, "sites": [["Sc", "2g", 0, 0.5, 0.2388], ["Ir", "1a", 0, 0, 0], ["Pt", "1b", 0.5, 0.5, 0], ["Pt", "2g", 0, 0.5, 0.6355], ["Si", "1c", 0.5, 0.5, 0.5], ["Si", "1d", 0, 0, 0.5], ["Si", "2g", 0, 0.5, 0.8628]], "relaxed_in": "r²SCAN", "starting_structure": "a calculated one from the Alexandria database"}, "values": {"sites": {"Ir": {"isomer_shift_mm_per_s": -0.18, "quadrupole_splitting_mm_per_s": -1.32, "Vzz_1e21_V_per_m2": -8.58, "asymmetry": 0, "Vzz_axis": "along c"}}}, "ground_state": {"method": "r²SCAN", "program": "dft", "energy_above_hull_meV_per_atom": 33, "magnetic_order": "none"}, "notes_on_the_results": {"notes": ["The parameters are for atoms at rest. Velocities are for the γ ray of 73 keV. The splitting has the sign of eQVzz, for the ground level's tabulated quadrupole moment Q of +751 mb (Stone, IAEA, INDC(NDS)-0833, 2021).", "By Löwdin's projections in the DFT code, Ir's d orbitals hold 8.12 electrons, and dxy + dx²−y² − (dxz + dyz)/2 − dz² is −0.13, with z along the axis of Vzz. These counts move charge from anions to cations, so they compare only between sites with like neighbours, and to about 0.03 electron. A positive imbalance makes Vzz more positive, but uneven p orbitals, which aren't counted, often outweigh it.", "The isomer shift is against Ir metal, from the density at the nucleus by a straight line that is fitted to the measured shifts of 7 sites. So few sites make the known error itself unsure, and five of them are complex ions, which we calculated in salts of our own choice."]}, "run_times": {"this_property": ["r²SCAN single point with electric field gradients (10 atoms, 2,420 k-points): 2.3 min on 4 vCPUs (Intel Xeon).", "r²SCAN single point with electric field gradients on a coarser k-mesh as a check (10 atoms, 1,152 k-points): 70 s on 4 vCPUs (Intel Xeon).", "r²SCAN single point (10 atoms, 588 k-points): 37 s on 4 vCPUs (Intel Xeon).", "Together these used 16 vCPU-minutes."]}}